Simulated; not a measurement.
{"fragment": "SiH2I2", "formula": "SiH2I2", "covered_by": "PF3*, 3 in the cell, or 2.9 a nm²", "face": "δ-Ni₂Si(100)", "about": "Part of a network of reactions for the thermal atomic layer deposition of Ni2Si on itself. The slab was cut from the crystal at rev-vdW-DF2's lattice (a = 5.016, b = 3.715, c = 7.040 Å), and is 6.9 Å thick, with its lowest 44% of atoms held and Ni outermost. In rev-vdW-DF2 it had the lowest surface energy, by only 1 to 3%, of 57 endings of 9 low-index faces that aren't polar, each in its smallest cell, at chemical potentials midway between those of the film's equilibria with its two neighbouring solids. In rev-vdW-DF2's tests of this slab with Cl, CO and an adatom, a finer k-mesh than the energies' moved an energy of adsorption by up to 0.007 eV (0.5%), a wider cell (where the site was the same) by 0.009 eV (0.7%), and more held layers by 0.07 eV (5.0%), where the percentages are of those energies' mean size. The film is taken to be this form of the crystal, though it may grow in another, or be amorphous.", "method": "Plane-wave PAW DFT in our DFT code. rev-vdW-DF2 made the structures and vibrations, from starts that learned potentials proposed, and r²SCAN+rVV10, optB88-vdW and RPBE are single points on those structures. optB88-vdW is close kin to rev-vdW-DF2, so their agreement shows little. RPBE has no dispersion, so it binds large fragments too weakly, to the slab and to each other. A star marks what is adsorbed. Energies are electronic, with no zero-point energy unless they say so. PET-MAD ran with D3 dispersion. The slab is Ni48Si24, with its lowest 32 atoms held, in a cell of 1.05 nm² by 27.5 Å, with a dipole correction. Its k-mesh is 2×2 shifted for structures and 3×3 for energies, which are extrapolated from a Gaussian smearing of 0.2 eV. Each energy had a search for lower electronic states. rev-vdW-DF2's also tested for a magnet, and the other methods have spin only where it found one. In a bond or a structure the slab's atoms are marked (s) and the layer's (l), and z is from the slab's highest atom under the layer alone. Atoms count as bonded within 1.22 times the sum of their covalent radii plus 0.1 Å, and hollows of different stacking aren't told apart. Wavenumbers are with the slab held still, so by the reduced mass the stretch of a bond to one of its atoms is too low, by up to about half where that atom is much the lighter. The layer is held still too, so the stretch of a heavy atom's bond to one of its light atoms can be several times too low. The layer's copies are spectators, and whatever the equation names is added to them. Every structure has that same count, which stay whole on the slab but are arranged anew, and its energy is taken against the layer alone, as its own search arranged it, which needn't be the lowest way. What is added can squeeze the spectators into the rest of a small cell, which can cost more than on a wide face at this coverage. Only a metal atom that is added, bare or in a complex, may bond to spectators, and not if one of its ligands is their like. Any other bond to one counts as another species, and so as another step. Whether such a layer would form, or last at a process's temperature, isn't tested here.", "the_layer_alone_in_rev-vdW-DF2": {"copies_by_their_bonds": {"P to 1 Ni": 3}}, "known_errors": ["Against 9 binding energies of H, O and small molecules on Ru, Rh and Ir, derived from measurements, the mean absolute error was 0.33 eV (29% of the mean size) in rev-vdW-DF2, 0.49 (43%) in r²SCAN+rVV10, 0.33 (29%) in optB88-vdW and 0.29 (25%) in RPBE. In rev-vdW-DF2, all of them were too strong. RPBE's error is mostly that of NH₃ and two alkanes, which it binds too weakly or not at all. In rev-vdW-DF2, 7 differences between them of over 0.2 eV (0.61 on average) were 25% off, and 100% had the right sign. So rev-vdW-DF2 missed our pass mark (0.2 eV and 25%, with differences under 50% off and 85% right in sign). Trends between faces are barely tested. No measured case had a halogen, a precursor or a large ligand, or was on Mo or a compound.", "That check is of clean faces. Among spectators only two values were checked, water's binding among O on Ru and CO's barrier to burning among O on Rh (with 0.44 of a layer, against the measured 0.5), and the mean absolute error was 0.18 eV (20% of the mean size) in rev-vdW-DF2, 0.33 (37%) in r²SCAN+rVV10, 0.18 (21%) in optB88-vdW and 0.27 (30%) in RPBE. These are too few for a pass.", "A lower arrangement may exist. A fragment that is no step's reactant has seldom had such a start.", "Of 161 random states and tops on covered faces, a search twice as long from another seed found one lower by over 0.1 eV for 29 (18%), by 1.12 eV at most, and only a higher one for 25. It found one for 1 of the 2 that had none.", "In 14 random cases with no spin in the narrower cells, VASP's r²SCAN+rVV10 gave the saddles' heights over their two ends within 0.008 eV of this program's on average (1.0% of their mean size), and 0.04 eV at worst."], "search": "The learned potential PET-MAD relaxed 56 starts, and then 32 changes to the lowest. The starts brought the free molecule down onto the layer or into a hole in it, or took its poses from the clean face, so a lower form may lie behind a barrier. Some were set aside, as it broke up (14 starts); a spectator broke up (10 starts). Another learned potential relaxed the lowest again. DFT relaxed 6 of the proposed structures.", "reaction": "SiH2I2(g) → SiH2I2*", "its_energy_eV": {"covered": {"rev-vdW-DF2": -2.26, "r²SCAN+rVV10": -2.43, "optB88-vdW": -2.26, "RPBE": -0.44, "range": "1.99 eV, 108% of their mean size (0.17 eV without RPBE)", "signs": "agree"}, "clean": {"rev-vdW-DF2": -2.64, "r²SCAN+rVV10": -2.85, "optB88-vdW": -2.52, "RPBE": -1.35}}, "rise_from_the_clean_face_eV": {"rev-vdW-DF2": 0.37, "r²SCAN+rVV10": 0.42, "optB88-vdW": 0.26, "RPBE": 0.9, "range": "0.64 eV, 131% of their mean size (0.16 eV without RPBE)", "signs": "agree"}, "entrance": "PET-MAD pressed the molecule through the layer onto the slab and lifted it off in several ways, and DFT relaxed only the highest point of the lowest one or two, with the height of its centre held and springs that keep its bonds from stretching far, which can raise it. A point whose layer then moved by over 0.8 Å is passed over, so the easiest way in may be lower. It lay 3.8 Å from the slab, and at -0.37 eV against the free molecule in rev-vdW-DF2. So no clear barrier over the gas was seen, but the potential may hide one further in. The layer moved by up to 0.6 Å in that relaxation, so a point further in may lie higher.", "in_rev-vdW-DF2": {"bonded": "I to 1 Ni; Si to 2 Ni; H to 1 Ni; I to 2 Ni", "bonded_on_the_clean_face": "I to 1 Ni; Si to 2 Ni; H to 1 Ni; I to 2 Ni", "bonds_to_the_slab_Å": {"I1–Ni(s)": [2.61], "Si2–Ni(s)": [2.22, 2.29], "H4–Ni(s)": [1.57], "I5–Ni(s)": [2.57, 2.6]}, "own_bonds_Å": {"I1–Si2": 2.57, "Si2–H3": 1.49, "Si2–H4": 1.73, "Si2–I5": 3.04}, "bader_charge_e": 0.12, "bader_charges_e": {"I1": -0.28, "Si2": 1.54, "H3": -0.6, "H4": -0.38, "I5": -0.16}, "work_function_eV": {"the_layer_alone": 5.45, "with_it": 5.06}, "wavenumbers_cm-1": "44 72 81 90 97 114 219 251 325 397 593 660 935 1648 2144", "to_the_nearest_spectators_Å": ["I1–F(l) 3.27", "I1–F(l) 3.49", "I1–F(l) 3.55"], "structure_Å": "I1 0.00 0.00 2.02; Si2 1.05 -2.30 1.54; H3 1.50 -2.69 2.91; H4 2.54 -1.66 0.95; I5 -1.81 -3.31 1.79; Ni(s) -0.68 0.40 -0.46; Ni(s) 2.03 -2.15 -0.44; Ni(s) 0.09 -3.77 0.07; Ni(s) -2.41 -1.62 -0.05; F(l) -2.71 1.72 2.63; F(l) 3.45 -0.13 2.57; F(l) 2.15 2.64 3.03"}, "doubts": ["Some of these results are doubtful; see the notes after them."], "notes_on_the_results": {"doubts": ["SiH2I2* has a pose 0.11 eV lower in rev-vdW-DF2 that counts as broken, though its Si–I distance is only 3.25 Å, so its energy depends on where a bond is taken to end.", "In rev-vdW-DF2 2 of 6 starts of SiH2I2* didn't stay as they were. The lowest of those became SiH2I* + I*, 0.11 eV below the given state, which may be short-lived.", "On PET-MAD 17 of 56 starts of SiH2I2* broke up, so it may split where it reaches the slab, as most of those starts put it in a ready hole in the layer. Its state is only the lowest that stayed whole.", "In rev-vdW-DF2 2 of 5 starts of SiH2I2* on the clean face didn't stay as they were. The lowest of those became SiHI2* + H*, 0.02 eV below the given state, which may be short-lived.", "On PET-MAD 56 of 112 starts of SiH2I2* on the clean face broke up, so it may split as it lands. Its state is only the lowest that stayed whole."]}, "run_times": ["a search for a fragment's layers with the learned potential PET-MAD (120 atoms): 4,139 s on 16 vCPUs (AMD EPYC).", "anneals by molecular dynamics, and relaxations with a learned potential, and not DFT (84 atoms): 119 s on one shared H100.", "relaxations with a learned potential, and not DFT, 2 runs (84 to 89 atoms): 1 to 3 s each on one shared H100.", "rev-vdW-DF2 relaxation of a slab in our DFT code, 11 runs (84 to 89 atoms): 105 to 468 s each on 16 vCPUs (AMD EPYC, Intel Xeon).", "rev-vdW-DF2 single point on a slab in our DFT code, with a search for lower electronic states, 6 runs (84 to 89 atoms): 36 to 1,048 s each on 16 vCPUs (AMD EPYC, Intel Xeon).", "a search for a fragment's poses with the learned potential PET-MAD (77 atoms): 854 s on 16 vCPUs (Intel Xeon).", "a search for a fragment's poses among spectators with the learned potential PET-MAD (89 atoms): 953 s on 16 vCPUs (AMD EPYC).", "r²SCAN+rVV10 single point on a slab in our DFT code, with a search for lower electronic states, 3 runs (84 to 89 atoms): 146 to 217 s each on 16 vCPUs (AMD EPYC).", "optB88-vdW single point on a slab in our DFT code, with a search for lower electronic states, 3 runs (84 to 89 atoms): 44 to 82 s each on 16 vCPUs (AMD EPYC, Intel Xeon).", "RPBE single point on a slab in our DFT code, with a search for lower electronic states, 3 runs (84 to 89 atoms): 39 to 126 s each on 16 vCPUs (AMD EPYC, Intel Xeon).", "rev-vdW-DF2 force constants of an adsorbate by finite differences in our DFT code (89 atoms): 397 s on 16 vCPUs (AMD EPYC).", "rev-vdW-DF2 relaxation with a molecule's height held in our DFT code, with the learned potential PET-MAD choosing the steps, 2 runs (89 atoms): 219 to 504 s each on 16 vCPUs (AMD EPYC, Intel Xeon)."]}